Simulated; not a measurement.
{"formula": "YPSe3S", "space_group": "P-1", "property": "electric field gradients and quadrupole couplings", "method": {"name": "r²SCAN+rVV10", "program": "dft", "known_error": "In our tests on 74 crystals, 83 quadrupole couplings of various elements lay typically 10% from the measured ones, and within 25% four times in five, though small ones can be far off."}, "notes": ["The gradients are for atoms at rest. Vzz is the tensor's principal value of largest size. A coupling is the size of eQVzz/h, for the isotope's tabulated quadrupole moment Q (Stone, IAEA, INDC(NDS)-0833, 2021). A site's number counts its element's sites in the structure's order.", "The remaining notes are on the crystal's structure and ground state.", "The gap in r²SCAN+rVV10 is typically 20 to 30% too narrow, by our tests."], "caution": "Some of these results are doubtful; see the notes after them.", "structure": {"cell": {"a": 6.612, "b": 6.849, "c": 7.009, "alpha": 83.98, "beta": 87.41, "gamma": 83.88}, "sites": [["Y", "2i", 0.2085, 0.2059, 0.0681], ["P", "2i", 0.3083, 0.7673, 0.7967], ["Se", "2i", 0.0928, 0.0353, 0.7312], ["Se", "2i", 0.1133, 0.532, 0.7531], ["Se", "2i", 0.3833, 0.7647, 0.104], ["S", "2i", 0.438, 0.2462, 0.3716]], "relaxed_in": "r²SCAN+rVV10", "starting_structure": "a calculated one from the Open Quantum Materials Database"}, "values": {"sites": {"Y": {"Vzz_1e21_V_per_m2": -3.71, "asymmetry": 0.89}, "P": {"Vzz_1e21_V_per_m2": -1.66, "asymmetry": 0.42}, "Se1": {"Vzz_1e21_V_per_m2": 41.6, "asymmetry": 0.09}, "Se2": {"Vzz_1e21_V_per_m2": 42.8, "asymmetry": 0.07}, "Se3": {"Vzz_1e21_V_per_m2": 42.0, "asymmetry": 0.07}, "S": {"Vzz_1e21_V_per_m2": 18.1, "asymmetry": 0.14, "Vzz_axis": "towards a neighbouring P", "isotope": "33S", "quadrupole_coupling_size_MHz": 30.4, "highest_NQR_line_MHz": 15.2}}}, "ground_state": {"method": "r²SCAN+rVV10", "program": "dft", "energy_above_hull_meV_per_atom": 11, "magnetic_order": "none"}, "notes_on_the_results": {"notes": ["By Löwdin's projections, S's p orbital along the axis of Vzz holds 1.16 electrons, and the two across it 1.69 each on average. These counts move charge from anions to cations, so they compare only between sites with like neighbours, and to about 0.03 electron. In our tests such counts followed large changes of a gradient, but not always those of about 10%.", "Where the asymmetry is near 1, Vzz's sign and axis say little.", "The remaining notes are on the crystal's structure and ground state.", "Another structure of this formula, one from OQMD in space group P-1 too but with its atoms arranged differently, lies 10 meV per atom below the crystal."]}, "run_times": {"this_property": ["r²SCAN+rVV10 single point with electric field gradients (12 atoms, 140 k-points): 20 s on 16 vCPUs (Intel Xeon).", "r²SCAN+rVV10 single point (12 atoms, 140 k-points): 21 s on 16 vCPUs (AMD EPYC).", "Together these used 11 vCPU-minutes."]}}